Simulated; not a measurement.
{"formula": "K2Cu2IrO6", "space_group": "R-3m", "property": "relaxed structure and formation energy", "method": {"name": "r²SCAN", "program": "dft", "known_error": "On oxides and halides in our tests, it missed measured formation enthalpies by 0.07 eV per atom and volumes by 1% on average. Its competing phases and elements may have used any of our builds. Put on one zero, their energies agreed within 0.13 meV per atom in nine of ten, but about one magnetic run in fifty ended in another state."}, "notes": ["A learned potential took the relaxation's first steps, and DFT finished it. No distortion of lower symmetry was looked for, except any that an order of spins or orbitals brings, so the crystal may be unstable against one.", "The values with spin–orbit coupling rest on a further run, with no atom moved and the spins started along c. All the others leave it out.", "The hull is built from a list of measured and predicted phases of these elements, in the same method. Most of those were relaxed by a learned potential and then loosely by DFT, which in a few left the potential's cell as it was.", "In our tests the cohesive energies of 22 transition metals missed by 0.4 eV per atom on average, and a compound carries its elements' errors in proportion.", "The states at the Fermi level are averaged over about 0.1 eV.", "The formation energy is relative to bcc K, fcc Cu, fcc Ir and O₂ molecules.", "Our list of phases has no other structure of this formula, so none was compared.", "Without a U, r²SCAN can turn an insulating oxide or halide with moments into a metal.", "r²SCAN can give a metal moments that are too large, or that the real one lacks, and can choose the wrong order."], "structure": {"cell": {"a": 5.748, "c": 16.374}, "sites": [["K", "6c", 0, 0, 0.2115], ["Cu", "6c", 0, 0, 0.3983], ["Ir", "3a", 0, 0, 0], ["O", "18h", 0.1529, 0.8471, 0.071]], "relaxed_in": "r²SCAN", "before_relaxation": {"source": "a calculated one from the Alexandria database", "space_group": "R-3m", "cell": {"a": 5.817, "c": 16.868}, "sites": [["K", "6c", 0, 0, 0.2096], ["Cu", "6c", 0, 0, 0.3952], ["Ir", "3a", 0, 0, 0], ["O", "18h", 0.1528, 0.8472, 0.07]]}}, "values": {"formation_energy_eV_per_atom": -1.02, "energy_above_hull_meV_per_atom": 100, "cohesive_energy_eV_per_atom": 4.08, "band_gap_eV": 0.0, "states_at_fermi_level_per_eV_per_atom": 0.39, "unenhanced_sommerfeld_coefficient_mJ_per_K2_per_mol_of_atoms": 0.93, "density_g_per_cm3": 5.25, "volume_Å3_per_atom": 14.2, "magnetic_order": "antiferromagnetic", "kind_of_order_is_decided_in_this_method": true, "net_moment_μB_per_formula_unit": 0.0, "formation_energy_with_spin_orbit_eV_per_atom": -1.028, "band_gap_with_spin_orbit_eV": 0.0, "states_at_fermi_level_with_spin_orbit_per_eV_per_atom": 0.51, "dimensions_of_bonding": 3, "is_polar": false, "nearest_neighbours_Å": {"Cu–O": 1.8, "Ir–O": 1.92, "K–O": 2.76}, "neighbours": {"K": "9 O (3 at 2.76 and 6 at 2.99 Å)", "Cu": "3 O at 1.80 Å [CuO₃ trigonal plane]", "Ir": "6 O at 1.92 Å [IrO₆ octahedron, angles 87 to 93°]", "O": "1 Cu at 1.80 Å, 1 Ir at 1.92 Å (Cu–O–Ir 139°) and 3 K (1 at 2.76 and 2 at 2.99 Å)"}, "shortest_distances_of_other_pairs_Å": {"K–Cu": 3.06, "Cu–Cu": 3.33, "K–Ir": 3.46, "Cu–Ir": 3.48, "K–K": 3.63}, "lowest_mixture_of_other_formulas": [{"formula": "KIrO3", "space_group": "Pn-3", "share_of_atoms": 0.455, "formation_energy_eV_per_atom": -1.227, "structure_is_from": "the Materials Project"}, {"formula": "KCuO2", "space_group": "Cmcm", "share_of_atoms": 0.364, "formation_energy_eV_per_atom": -1.161, "structure_is_from": "the Materials Project"}, {"formula": "CuO", "space_group": "C2/c", "share_of_atoms": 0.182, "formation_energy_eV_per_atom": -0.771, "structure_is_from": "the Materials Project"}], "energy_above_that_mixture_meV_per_atom": 100}, "notes_on_the_results": {"notes": ["Through its 3 O, Cu shares corners with 3 Ir. Through its 6 O, Ir shares corners with 6 Cu. That count leaves out K."]}, "run_times": {"relaxation_and_ground_state": ["The learned potential PET-MAD, first guess at the structure, which DFT may not use (11 atoms): 15 s on 4 vCPUs (AMD EPYC).", "r²SCAN single point, 9 runs (11 atoms): from 8 s (200 k-points, light settings) to 33 s (5×5×5 k-mesh, spin-polarised, light settings) on 4 vCPUs (Intel Xeon), summing to 2.8 min.", "r²SCAN single point, 6 runs (spin-polarised): from 7 s (22 atoms, 100 k-points, light settings) to 31 s (11 atoms, 675 k-points) on 16 vCPUs (Intel Xeon), summing to 89 s.", "r²SCAN relaxation, 3 runs (11 atoms, 320 k-points, spin-polarised): from 20 s to 26 s (both of those: 7 steps) on 16 vCPUs (Intel Xeon), summing to 68 s.", "r²SCAN single point with band energies (11 atoms, 675 k-points, bands at 165 k-points, spin-polarised): 37 s on 16 vCPUs (Intel Xeon).", "r²SCAN single point with density of states (11 atoms, 5×5×5 k-mesh, 10×10×10 k-mesh for the density of states, spin-polarised): 28 s on 16 vCPUs (Intel Xeon).", "r²SCAN+SOC single point with density of states (11 atoms, 5×5×5 k-mesh, 10×10×10 k-mesh for the density of states): 68 s on 16 vCPUs (Intel Xeon).", "Together these used 89 vCPU-minutes."]}}